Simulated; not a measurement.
{"formula": "NaPt(SO4)2", "space_group": "C2/m", "property": "refractive index and optical absorption", "method": {"name": "r²SCAN by independent particles, moved to HSE06's gap, without excitons, local fields, phonons or spin–orbit coupling", "program": "dft", "known_error": "We have no test on magnets, and in our tests on 54 other crystals with direct gaps over 1.2 eV, it missed the refractive index measured below the gap by 3% on average."}, "notes": ["In a magnet one shift for all transitions is crude, and those within an ion's own shell, which colour many such crystals, are missing. If p, d or f levels of Pt form a band edge, spin–orbit coupling mixes them, which can brighten a weak or forbidden transition, though not one that parity forbids, and can shrink the spread between polarisations.", "Spin–orbit coupling, which is left out, may change the gap and this spectrum.", "The onsets share the error of HSE06's gap. In our one test on a magnet of a 4d or 5d metal HSE06's gap was about 2 eV wider than the measured one, and in 44 magnetic insulators of 3d metals it missed by 0.7 eV on average.", "The remaining notes are on the crystal's structure and ground state.", "The magnetic orders were compared without spin–orbit coupling, which is strong on Pt, and can change which is lowest.", "r²SCAN can choose the wrong magnetic order, or give one to a crystal that really has none."], "caution": "The crystal's structure or ground state is in some doubt; see the notes after the results.", "structure": {"cell": {"a": 8.41, "b": 5.134, "c": 7.152, "beta": 93.09}, "sites": [["Na", "2a", 0, 0, 0], ["Pt", "2c", 0, 0, 0.5], ["S", "4i", 0.3593, 0, 0.2851], ["O", "4i", 0.2714, 0, 0.4545], ["O", "4i", 0.2691, 0, 0.1085], ["O", "8j", 0.0307, 0.2623, 0.7131]], "relaxed_in": "r²SCAN", "starting_structure": "a calculated one from the Alexandria database"}, "values": {"refractive_index_at_long_wavelengths": 1.81, "electronic_permittivity": 3.28, "refractive_index_at_589_nm": 1.87, "refractive_index_at_589_nm_by_polarisation": {"at 35° from c": 1.83, "along b": 1.89, "at 38° from a": 1.9}, "birefringence_at_long_wavelengths": 0.059, "birefringence_at_589_nm": 0.066, "abbe_number": 12, "onset_of_direct_absorption_at_1_per_μm_eV": 2.88, "onset_above_band_gap_eV": 0.16, "onset_of_direct_absorption_at_10_per_μm_eV": 2.93, "direct_absorption_at_589_nm_per_μm": 0, "efficiency_of_an_ideal_solar_cell_0.5_μm_thick_by_direct_absorption_percent": 5.2}, "ground_state": {"method": "r²SCAN", "program": "dft", "energy_above_hull_meV_per_atom": 26, "magnetic_order": "antiferromagnetic"}, "notes_on_the_results": {"notes": ["Every transition is moved up by 1.31 eV, which makes the least direct gap 2.78 eV, as in HSE06. The band gap in HSE06 is 2.72 eV, and without phonons nothing is absorbed between the two.", "The transition across r²SCAN's least direct gap is forbidden or nearly so: its Kane energy 2|p|²/m is under 0.01 eV. No transition at that point up to 3.0 eV higher has a mean Kane energy of 1 eV.", "Some polarisation reaches 1 per μm at 2.84 eV, and at 4.22 eV all of them do, a spread of 1.38 eV. The first polarisation lies along b and the last at 32° from c, 90° apart. In between, the strongest absorption falls back to 1.1 per μm, at 3.16 eV.", "Up to 10 eV, the mean ε₂, smoothed by 0.1 eV, has peaks of 1.0 at 3.0 eV, 2.5 at 4.6 eV, 1.6 at 6.4 eV and 2.1 at 7.0 eV.", "Sunlight (AM1.5G) offers 3.8 mA/cm² above the band gap of 2.72 eV, of which a film 500 nm thick on a mirror, with no reflection at its front, absorbs 2.4 by direct transitions. With only the radiative loss of a perfect absorber with that gap, a film's efficiency would be 5.2%.", "The remaining notes are on the crystal's structure and ground state.", "Without a U, the gap in r²SCAN of a compound with moments on an open d shell can be several times too narrow."]}, "run_times": {"this_property": ["HSE06 single point with band energies (24 atoms, 36 k-points, bands at 4 k-points, spin-polarised): 1.8 min on 16 vCPUs (Intel Xeon).", "r²SCAN single point with independent-particle optics (24 atoms, 144 k-points, 166 bands, k·p interpolation between the k-points, spin-polarised): 2.2 min on 16 vCPUs (Intel Xeon).", "r²SCAN single point with independent-particle optics (24 atoms, 144 k-points, 1 k-point for the optics, 41 empty bands, spin-polarised): 31 s on 16 vCPUs (Intel Xeon).", "Together these used 73 vCPU-minutes."]}}